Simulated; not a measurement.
{"formula": "Cr5B3", "space_group": "I4/mcm", "property": "cell", "units": {"volume": "Å³ per atom", "a": "Å", "c": "Å"}, "notes": ["A calculated cell leaves out zero-point and thermal expansion, unless its method names them.", "The starting structure is a calculated one from the Materials Project, with 16 atoms in the primitive cell.", "Each ground state has the lowest of a few collinear magnetic orders, which needn't be the real crystal's.", "A method without structure_from relaxed the crystal itself. Its time sums all of its runs on this crystal, with any search of magnetic orders. A method with structure_from starts from that ground state, whose runs its time leaves out, and so does one with relaxed_again_from, which then relaxes the crystal by its own method. Runs on elements and free atoms, which many crystals share, are mostly left out too. Machines differ, so like runs' times can differ severalfold. K-points are counted before symmetry."], "calculated": {"learned potentials": [{"method": "MACE-MPA-0 (a learned potential that was trained on PBE), at its own relaxed structure and not DFT's", "program": "UPET 0.3.1; MACE 0.3.16; ASE 3.30", "calculation": "a look by learned potentials", "values": {"volume": 9.16}, "vCPU_hours": 0.23, "longest_run": "The learned potentials MACE-MPA-0, PET-MAD, PET-OMat and PET-OMATPES, relaxation in each (16 atoms): 32 s on 4 vCPUs (AMD EPYC)", "time_is_shared_with": ["PET-OMATPES", "PET-OMat"]}, {"method": "PET-OMat (a learned potential that was trained on PBE), at its own relaxed structure and not DFT's", "program": "UPET 0.3.1; MACE 0.3.16; ASE 3.30", "calculation": "a look by learned potentials", "values": {"volume": 9.17}, "vCPU_hours": 0.23, "longest_run": "The learned potentials MACE-MPA-0, PET-MAD, PET-OMat and PET-OMATPES, relaxation in each (16 atoms): 32 s on 4 vCPUs (AMD EPYC)", "time_is_shared_with": ["PET-OMATPES", "MACE-MPA-0"]}, {"method": "PET-OMATPES (a learned potential that was trained on r²SCAN), at its own relaxed structure and not DFT's", "program": "UPET 0.3.1; MACE 0.3.16; ASE 3.30", "calculation": "a look by learned potentials", "values": {"volume": 9.04}, "vCPU_hours": 0.23, "longest_run": "The learned potentials MACE-MPA-0, PET-MAD, PET-OMat and PET-OMATPES, relaxation in each (16 atoms): 32 s on 4 vCPUs (AMD EPYC)", "time_is_shared_with": ["PET-OMat", "MACE-MPA-0"]}], "the local density approximation": [{"method": "LDA", "program": "our DFT code", "values": {"volume": 8.71, "a": 5.344, "c": 9.765}, "magnetic_order": "none", "vCPU_hours": 0.33, "longest_run": "Our DFT code, LDA single point (32 atoms, 128 k-points, spin-polarised, light settings): 24 s on 4 vCPUs (AMD EPYC)"}], "GGAs": [{"method": "AM05", "program": "VASP 6.6.1", "values": {"volume": 8.9, "a": 5.379, "c": 9.842}, "magnetic_order": "none"}, {"method": "BLYP", "program": "our DFT code", "values": {"volume": 9.48, "a": 5.493, "c": 10.057}, "magnetic_order": "none", "vCPU_hours": 0.39, "longest_run": "Our DFT code, BLYP single point (16 atoms, 200 k-points, spin-polarised, light settings): 25 s on 4 vCPUs (AMD EPYC)"}, {"method": "PBE", "program": "VASP 6.6.1", "values": {"volume": 9.18, "a": 5.435, "c": 9.949}, "magnetic_order": "none"}, {"method": "PBE", "program": "our DFT code", "values": {"volume": 9.18, "a": 5.434, "c": 9.947}, "magnetic_order": "none", "vCPU_hours": 0.54, "longest_run": "Our DFT code, PBE single point (16 atoms, 200 k-points, spin-polarised, light settings): 36 s on 16 vCPUs (Intel Xeon)"}, {"method": "PBEsol", "program": "our DFT code", "values": {"volume": 8.92, "a": 5.385, "c": 9.847}, "magnetic_order": "none", "vCPU_hours": 0.38, "longest_run": "Our DFT code, PBEsol single point (16 atoms, 200 k-points, spin-polarised, light settings): 16 s on 4 vCPUs (AMD EPYC)"}, {"method": "PBEsol", "program": "VASP 6.6.1", "values": {"volume": 8.94, "a": 5.386, "c": 9.858}, "magnetic_order": "none"}, {"method": "revPBE", "program": "our DFT code", "values": {"volume": 9.3, "a": 5.457, "c": 9.992}, "magnetic_order": "none", "vCPU_hours": 0.4, "longest_run": "Our DFT code, revPBE single point (32 atoms, 128 k-points, spin-polarised, light settings): 26 s on 4 vCPUs (AMD EPYC)"}, {"method": "RPBE", "program": "our DFT code", "values": {"volume": 9.34, "a": 5.466, "c": 10.009}, "magnetic_order": "none", "vCPU_hours": 0.41, "longest_run": "Our DFT code, RPBE single point (32 atoms, 128 k-points, spin-polarised, light settings): 25 s on 4 vCPUs (AMD EPYC)"}], "GGAs with dispersion forces": [{"method": "BEEF-vdW", "program": "VASP 6.6.1", "values": {"volume": 9.21, "a": 5.441, "c": 9.956}, "magnetic_order": "none"}, {"method": "optB86b-vdW", "program": "VASP 6.6.1", "values": {"volume": 9.07, "a": 5.414, "c": 9.908}, "magnetic_order": "none"}, {"method": "optB88-vdW", "program": "VASP 6.6.1", "values": {"volume": 9.18, "a": 5.435, "c": 9.94}, "magnetic_order": "none"}, {"method": "PBE+D3", "program": "our DFT code", "values": {"volume": 8.95, "a": 5.388, "c": 9.859}, "magnetic_order": "none", "vCPU_hours": 0.42, "longest_run": "Our DFT code, PBE+D3 single point (16 atoms, 200 k-points, spin-polarised, light settings): 17 s on 4 vCPUs (AMD EPYC)"}, {"method": "rev-vdW-DF2", "program": "VASP 6.6.1", "values": {"volume": 9.08, "a": 5.414, "c": 9.91}, "magnetic_order": "none"}, {"method": "revPBE+D3", "program": "our DFT code", "values": {"volume": 8.84, "a": 5.368, "c": 9.819}, "magnetic_order": "none", "vCPU_hours": 0.42, "longest_run": "Our DFT code, revPBE+D3 single point (16 atoms, 200 k-points, spin-polarised, light settings): 17 s on 4 vCPUs (AMD EPYC)"}, {"method": "rVV10", "program": "VASP 6.6.1", "values": {"volume": 9.27, "a": 5.45, "c": 9.983}, "magnetic_order": "none"}, {"method": "vdW-DF-cx", "program": "VASP 6.6.1", "values": {"volume": 9.0, "a": 5.4, "c": 9.879}, "magnetic_order": "none"}, {"method": "vdW-DF2", "program": "VASP 6.6.1", "values": {"volume": 9.58, "a": 5.51, "c": 10.099}, "magnetic_order": "none"}, {"method": "vdW-DF3-opt2", "program": "VASP 6.6.1", "values": {"volume": 9.05, "a": 5.409, "c": 9.895}, "magnetic_order": "none"}], "meta-GGAs": [{"method": "LAK", "program": "VASP 6.6.1", "values": {"volume": 9.94, "a": 5.6, "c": 10.142}, "magnetic_order": "antiferromagnetic"}, {"method": "MS2", "program": "VASP 6.6.1", "values": {"volume": 9.0, "a": 5.407, "c": 9.848}, "magnetic_order": "none"}, {"method": "revTPSS", "program": "VASP 6.6.1", "values": {"volume": 8.97, "a": 5.395, "c": 9.861}, "magnetic_order": "none"}, {"method": "r²SCAN", "program": "our DFT code", "values": {"volume": 9.02, "a": 5.41, "c": 9.862}, "magnetic_order": "none", "vCPU_hours": 2.5, "H100_GPU_hours": 0.0009, "longest_run": "Our DFT code, r²SCAN single point (32 atoms, 128 k-points, spin-polarised, light settings): 1.7 min on 4 vCPUs (Intel Xeon Platinum 8259CL)"}, {"method": "r²SCAN", "program": "VASP 6.6.1", "values": {"volume": 9.03, "a": 5.41, "c": 9.868}, "magnetic_order": "none"}, {"method": "r²SCAN", "program": "ABINIT 10.8.3", "values": {"volume": 9.01, "a": 5.408, "c": 9.86}, "magnetic_order": "none"}, {"method": "r²SCAN+D3", "program": "our DFT code", "values": {"volume": 8.92, "a": 5.39, "c": 9.823}, "magnetic_order": "none", "vCPU_hours": 1.7, "longest_run": "Our DFT code, r²SCAN+D3 single point (16 atoms, 200 k-points, spin-polarised, light settings): 47 s on 16 vCPUs (AMD EPYC)"}, {"method": "r²SCAN+D4", "program": "our DFT code", "values": {"volume": 8.94, "a": 5.395, "c": 9.832}, "magnetic_order": "none", "vCPU_hours": 1.9, "longest_run": "Our DFT code, r²SCAN+D4 relaxation (16 atoms, 245 k-points, spin-polarised, 9 steps): 55 s on 16 vCPUs (Intel Xeon)"}, {"method": "r²SCAN+rVV10", "program": "our DFT code", "values": {"volume": 8.97, "a": 5.401, "c": 9.845}, "magnetic_order": "none", "vCPU_hours": 1.8, "longest_run": "Our DFT code, r²SCAN+rVV10 single point (16 atoms, 200 k-points, spin-polarised, light settings): 32 s on 16 vCPUs (AMD EPYC)"}, {"method": "r²SCAN-L", "program": "VASP 6.6.1", "values": {"volume": 9.11, "a": 5.422, "c": 9.915}, "magnetic_order": "none"}, {"method": "SCAN", "program": "VASP 6.6.1", "values": {"volume": 8.97, "a": 5.396, "c": 9.855}, "magnetic_order": "antiferromagnetic, undecided"}], "hybrid functionals": [{"method": "B3LYP", "program": "our DFT code", "values": {"volume": 9.52, "a": 5.494, "c": 10.099}, "magnetic_order": "ferrimagnetic", "vCPU_hours": 11, "H100_GPU_hours": 0.0009, "longest_run": "Our DFT code, B3LYP relaxation (16 atoms, 75 k-points, spin-polarised, 7 steps): 13 min on 16 vCPUs (AMD EPYC)"}, {"method": "HSE06", "program": "our DFT code", "values": {"volume": 10.05, "a": 5.601, "c": 10.252}, "magnetic_order": "ferrimagnetic", "vCPU_hours": 10, "H100_GPU_hours": 0.0009, "longest_run": "Our DFT code, HSE06 relaxation (16 atoms, 75 k-points, spin-polarised, 11 steps): 17 min on 16 vCPUs (AMD EPYC)"}, {"method": "HSE06+D3", "program": "our DFT code", "values": {"volume": 8.99, "a": 5.393, "c": 9.895}, "magnetic_order": "ferrimagnetic", "vCPU_hours": 6.8, "longest_run": "Our DFT code, HSE06+D3 relaxation (16 atoms, 75 k-points, spin-polarised, 5 steps): 5.7 min on 16 vCPUs (AMD EPYC)"}, {"method": "HSEsol", "program": "our DFT code", "values": {"volume": 9.06, "a": 5.405, "c": 9.926}, "magnetic_order": "ferrimagnetic", "vCPU_hours": 10, "H100_GPU_hours": 0.0009, "longest_run": "Our DFT code, HSEsol single point (16 atoms, 75 k-points, spin-polarised): 10 min on 16 vCPUs (Intel Xeon)"}, {"method": "PBE0", "program": "our DFT code", "values": {"volume": 9.28, "a": 5.429, "c": 10.078}, "magnetic_order": "ferrimagnetic", "vCPU_hours": 22, "H100_GPU_hours": 0.0009, "longest_run": "Our DFT code, PBE0 relaxation (16 atoms, 75 k-points, spin-polarised, 6 steps): 34 min on 16 vCPUs (AMD EPYC)"}, {"method": "r²SCAN0", "program": "our DFT code", "values": {"volume": 9.49, "a": 5.486, "c": 10.089}, "magnetic_order": "ferrimagnetic", "vCPU_hours": 12, "H100_GPU_hours": 0.0009, "longest_run": "Our DFT code, r²SCAN0 relaxation (16 atoms, 75 k-points, spin-polarised, 7 steps): 20 min on 16 vCPUs (Intel Xeon)"}, {"method": "r²SCANh", "program": "our DFT code", "values": {"volume": 9.24, "a": 5.434, "c": 10.017}, "magnetic_order": "ferrimagnetic", "vCPU_hours": 8.3, "H100_GPU_hours": 0.0009, "longest_run": "Our DFT code, r²SCANh relaxation (16 atoms, 75 k-points, spin-polarised, 8 steps): 11 min on 16 vCPUs (AMD EPYC)"}]}, "without_a_value": [{"methods": ["PBE+U in our DFT code"], "why": "Our set-up doesn't run it: PBE+U's Hubbard U and elements' energies were fitted to oxides, and don't hold in an alloy."}, {"methods": ["OFR2 in VASP"], "why": "Our set-up doesn't run it."}]}